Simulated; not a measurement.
{"material": "amorphous Ta₀.₈Ca₀.₂O₁.₆N₀.₄ on GaN", "family": "amorphous insulators on GaN and silicon carbide", "design": {"channel": "GaN", "host": "Ta", "guest": "Ca", "share": 0.2, "nitrogen": 0.2}, "what": "one periodic stack of amorphous Ta₀.₈Ca₀.₂O₁.₆N₀.₄ and GaN(0001), with two interfaces", "formula": "Ca7Ga120Ta28H18N136O62", "method": "Quenched from the melt with the learned potential PET-MAD, and partly relaxed in r²SCAN with the channel's inner planes held. The barriers use this stack's line-up, HSE06 edges for the channel, and dielectric-dependent PBE0 edges for the vibrating glass. The channel is two mirrored halves, whose backs are capped with hydrogen and face each other across a gap.", "check_against_measurements": {"summary": "Barriers for holes were compared with 18 photoemission values from three groups, mostly of simple oxides on GaN. A change of insulator within one group's values was 0.63 eV off, against 1.03 eV for predicting no change, but among the metal oxides alone it was hardly better than predicting no change. Barriers for electrons failed the same check (1.6 eV off, no better than no change), and oxynitrides, the interface's own dipole and the other properties are unchecked.", "properties": {"barrier for holes": {"bar": "missed, with an error in a change of 0.63 eV, where 0.5 was allowed and predicting no change gives 1.03", "least_change_taken_as_resolved": "0.65 eV"}}, "failed": {"barrier for electrons": "an error in a change of 1.63 eV, against a bar of 0.50 and 1.60 for predicting no change"}}, "known_limit": "Against 12 measured cases on GaN and SiC, ten of this method's conduction edges were within about 0.8 eV, as often high as low. MgO's was about 3 eV too low, and that of an oxide of Al and Ti 1.5 eV too high. So a change in the barrier for electrons between insulators was no better than predicting none.", "caveats": ["By our own rule, a cell is partly crystallised if its cations' strongest Bragg peak is over half a perfect crystal's. Glassy ones have 0.15 to 0.4 of it, and some lie between.", "The hybrid's gaps of these glasses can miss those of real films by about 2 eV either way. Silica's is 9.9 eV against a measured 8.9 (Afanas'ev and Stesmans, 2000), and MgO's barriers on GaN are 2.3 eV for holes and 0.1 for electrons, against a measured 1.2 and 2.8 (Supardan and colleagues, 2019)."], "against_photoemission": "This very pair wasn't compared. In the check's Ta₂O₅ on GaN, the insulator's conduction edge over the channel's valence edge is 0.78 eV above one group's measured value, and the barrier for holes is 0.44 eV above one group's measured value. Nitrogen moves the valence edge, and this design may miss by another amount.", "quench_ps": 13.8, "partly_crystallised": false, "strongest_bragg_peak_of_the_cations": 0.211, "barriers_ev": {"electrons": 0.635, "holes": 0.628}, "r2scan_gap_at_one_k_point_ev": 2.323, "largest_force_left_ev_angstrom": 0.474, "structure_from_learned_potential": {"lattice_angstrom": [[9.567, 5.524, 0.0], [-9.567, 5.524, 0.0], [0.0, 0.0, 46.854]], "sites_fractional": [["Ga", 0.9999, 0.4963, 0.5976], ["Ga", 0.1674, 0.8334, 0.5989], ["Ga", 0.0025, 0.0034, 0.5991], ["Ga", 0.1671, 0.333, 0.5957], ["Ga", 0.3403, 0.6706, 0.5974], ["Ga", 0.3327, 0.1665, 0.6004], ["Ga", 0.4988, 0.4992, 0.5999], ["Ga", 0.6685, 0.8356, 0.5952], ["Ga", 0.5024, 0.0011, 0.5965], ["Ga", 0.6673, 0.3334, 0.6012], ["Ga", 0.8328, 0.6717, 0.6015], ["Ga", 0.8337, 0.1637, 0.5968], ["N", 0.1676, 0.6645, 0.5857], ["N", 0.3345, 0.0019, 0.5849], ["N", 0.1689, 0.1654, 0.5844], ["N", 0.3366, 0.5027, 0.5845], ["N", 0.5023, 0.8362, 0.5832], ["N", 0.502, 0.3329, 0.5865], ["N", 0.6655, 0.6644, 0.5856], ["N", 0.8354, 0.001, 0.5834], ["N", 0.668, 0.1706, 0.5851], ["N", 0.833, 0.5031, 0.5874], ["N", 0.9995, 0.8323, 0.586], ["N", 0.9996, 0.3317, 0.5839], ["Ga", 0.1669, 0.6667, 0.5435], ["Ga", 0.3332, 0.0008, 0.5434], ["Ga", 0.1671, 0.1655, 0.5432], ["Ga", 0.3346, 0.5007, 0.5431], ["Ga", 0.5001, 0.8338, 0.5422], ["Ga", 0.5002, 0.3328, 0.5443], ["Ga", 0.6666, 0.6653, 0.5436], ["Ga", 0.8343, 0.0006, 0.5425], ["Ga", 0.6668, 0.1679, 0.5433], ["Ga", 0.8325, 0.5007, 0.5443], ["Ga", 0.9995, 0.8328, 0.5441], ["Ga", 1.0, 0.3331, 0.5426], ["N", 0.0, 0.5, 0.5297], ["N", 0.1667, 0.8333, 0.5297], ["N", 0.0, 0.0, 0.5297], ["N", 0.1667, 0.3333, 0.5297], ["N", 0.3333, 0.6667, 0.5297], ["N", 0.3333, 0.1667, 0.5297], ["N", 0.5, 0.5, 0.5297], ["N", 0.6667, 0.8333, 0.5297], ["N", 0.5, 0.0, 0.5297], ["N", 0.6667, 0.3333, 0.5297], ["N", 0.8333, 0.6667, 0.5297], ["N", 0.8333, 0.1667, 0.5297], ["Ga", 0.0, 0.5, 0.488], ["Ga", 0.1667, 0.8333, 0.488], ["Ga", 0.0, 0.0, 0.488], ["Ga", 0.1667, 0.3333, 0.488], ["Ga", 0.3333, 0.6667, 0.488], ["Ga", 0.3333, 0.1667, 0.488], ["Ga", 0.5, 0.5, 0.488], ["Ga", 0.6667, 0.8333, 0.488], ["Ga", 0.5, 0.0, 0.488], ["Ga", 0.6667, 0.3333, 0.488], ["Ga", 0.8333, 0.6667, 0.488], ["Ga", 0.8333, 0.1667, 0.488], ["N", 0.1667, 0.6667, 0.4743], ["N", 0.3333, 1.0, 0.4743], ["N", 0.1667, 0.1667, 0.4743], ["N", 0.3333, 0.5, 0.4743], ["N", 0.5, 0.8333, 0.4743], ["N", 0.5, 0.3333, 0.4743], ["N", 0.6667, 0.6667, 0.4743], ["N", 0.8333, 1.0, 0.4743], ["N", 0.6667, 0.1667, 0.4743], ["N", 0.8333, 0.5, 0.4743], ["N", 0.0, 0.8333, 0.4743], ["N", 1.0, 0.3333, 0.4743], ["Ga", 0.1667, 0.6667, 0.4325], ["Ga", 0.3333, 1.0, 0.4325], ["Ga", 0.1667, 0.1667, 0.4325], ["Ga", 0.3333, 0.5, 0.4325], ["Ga", 0.5, 0.8333, 0.4325], ["Ga", 0.5, 0.3333, 0.4325], ["Ga", 0.6667, 0.6667, 0.4325], ["Ga", 0.8333, 1.0, 0.4325], ["Ga", 0.6667, 0.1667, 0.4325], ["Ga", 0.8333, 0.5, 0.4325], ["Ga", 0.0, 0.8333, 0.4325], ["Ga", 1.0, 0.3333, 0.4325], ["N", 0.0, 0.5, 0.4189], ["N", 0.1667, 0.8333, 0.4189], ["N", 0.0, 0.0, 0.4189], ["N", 0.1667, 0.3333, 0.4189], ["N", 0.3333, 0.6667, 0.4189], ["N", 0.3333, 0.1667, 0.4189], ["N", 0.5, 0.5, 0.4189], ["N", 0.6667, 0.8333, 0.4189], ["N", 0.5, 0.0, 0.4189], ["N", 0.6667, 0.3333, 0.4189], ["N", 0.8333, 0.6667, 0.4189], ["N", 0.8333, 0.1667, 0.4189], ["Ga", 0.0, 0.5, 0.3771], ["Ga", 0.1667, 0.8333, 0.3771], ["Ga", 0.0, 0.0, 0.3771], ["Ga", 0.1667, 0.3333, 0.3771], ["Ga", 0.3333, 0.6667, 0.3771], ["Ga", 0.3333, 0.1667, 0.3771], ["Ga", 0.5, 0.5, 0.3771], ["Ga", 0.6667, 0.8333, 0.3771], ["Ga", 0.5, 0.0, 0.3771], ["Ga", 0.6667, 0.3333, 0.3771], ["Ga", 0.8333, 0.6667, 0.3771], ["Ga", 0.8333, 0.1667, 0.3771], ["N", 0.1667, 0.6667, 0.3634], ["N", 0.3333, 1.0, 0.3634], ["N", 0.1667, 0.1667, 0.3634], ["N", 0.3333, 0.5, 0.3634], ["N", 0.5, 0.8333, 0.3634], ["N", 0.5, 0.3333, 0.3634], ["N", 0.6667, 0.6667, 0.3634], ["N", 0.8333, 1.0, 0.3634], ["N", 0.6667, 0.1667, 0.3634], ["N", 0.8333, 0.5, 0.3634], ["N", 0.0, 0.8333, 0.3634], ["N", 1.0, 0.3333, 0.3634], ["H", 0.3333, 1.0, 0.3417], ["H", 0.1667, 0.1667, 0.3417], ["H", 0.3333, 0.5, 0.3417], ["H", 0.5, 0.8333, 0.3417], ["H", 0.6667, 0.6667, 0.3417], ["H", 0.6667, 0.1667, 0.3417], ["H", 0.8333, 0.5, 0.3417], ["H", 0.0, 0.8333, 0.3417], ["H", 1.0, 0.3333, 0.3417], ["Ga", 0.9995, 0.4975, 0.0006], ["Ga", 0.1682, 0.8362, 0.0007], ["Ga", 0.9986, 0.9981, 0.9991], ["Ga", 0.1689, 0.3357, 0.0016], ["Ga", 0.3308, 0.6634, 0.0035], ["Ga", 0.3361, 0.1669, 1.0], ["Ga", 0.5009, 0.4968, 0.9992], ["Ga", 0.665, 0.8365, 0.9966], ["Ga", 0.4978, 0.9994, 0.9999], ["Ga", 0.6666, 0.3311, 0.0006], ["Ga", 0.8339, 0.6653, 0.0005], ["Ga", 0.8407, 0.1711, 0.0004], ["N", 0.1635, 0.6663, 0.014], ["N", 0.3351, 0.0016, 0.0148], ["N", 0.1669, 0.1653, 0.0127], ["N", 0.3374, 0.4994, 0.0146], ["N", 0.5, 0.8332, 0.0139], ["N", 0.5012, 0.3322, 0.0145], ["N", 0.6665, 0.6699, 0.0116], ["N", 0.8323, 0.9981, 0.013], ["N", 0.6681, 0.1651, 0.0137], ["N", 0.833, 0.4982, 0.0144], ["N", 0.9993, 0.833, 0.0136], ["N", 0.0027, 0.3353, 0.0153], ["Ga", 0.1655, 0.6666, 0.0557], ["Ga", 0.3342, 0.0006, 0.0557], ["Ga", 0.1667, 0.166, 0.0549], ["Ga", 0.3343, 0.4994, 0.0559], ["Ga", 0.5014, 0.8344, 0.0553], ["Ga", 0.5003, 0.3331, 0.0555], ["Ga", 0.6664, 0.6677, 0.0543], ["Ga", 0.8328, 0.9992, 0.0547], ["Ga", 0.6669, 0.1665, 0.0552], ["Ga", 0.8332, 0.4995, 0.0555], ["Ga", 0.9999, 0.8335, 0.0552], ["Ga", 1.0, 0.3335, 0.0561], ["N", 0.0, 0.5, 0.0691], ["N", 0.1667, 0.8333, 0.0691], ["N", 0.0, 0.0, 0.0691], ["N", 0.1667, 0.3333, 0.0691], ["N", 0.3333, 0.6667, 0.0691], ["N", 0.3333, 0.1667, 0.0691], ["N", 0.5, 0.5, 0.0691], ["N", 0.6667, 0.8333, 0.0691], ["N", 0.5, 0.0, 0.0691], ["N", 0.6667, 0.3333, 0.0691], ["N", 0.8333, 0.6667, 0.0691], ["N", 0.8333, 0.1667, 0.0691], ["Ga", 0.0, 0.5, 0.1109], ["Ga", 0.1667, 0.8333, 0.1109], ["Ga", 0.0, 0.0, 0.1109], ["Ga", 0.1667, 0.3333, 0.1109], ["Ga", 0.3333, 0.6667, 0.1109], ["Ga", 0.3333, 0.1667, 0.1109], ["Ga", 0.5, 0.5, 0.1109], ["Ga", 0.6667, 0.8333, 0.1109], ["Ga", 0.5, 0.0, 0.1109], ["Ga", 0.6667, 0.3333, 0.1109], ["Ga", 0.8333, 0.6667, 0.1109], ["Ga", 0.8333, 0.1667, 0.1109], ["N", 0.1667, 0.6667, 0.1245], ["N", 0.3333, 1.0, 0.1245], ["N", 0.1667, 0.1667, 0.1245], ["N", 0.3333, 0.5, 0.1245], ["N", 0.5, 0.8333, 0.1245], ["N", 0.5, 0.3333, 0.1245], ["N", 0.6667, 0.6667, 0.1245], ["N", 0.8333, 1.0, 0.1245], ["N", 0.6667, 0.1667, 0.1245], ["N", 0.8333, 0.5, 0.1245], ["N", 0.0, 0.8333, 0.1245], ["N", 1.0, 0.3333, 0.1245], ["Ga", 0.1667, 0.6667, 0.1663], ["Ga", 0.3333, 1.0, 0.1663], ["Ga", 0.1667, 0.1667, 0.1663], ["Ga", 0.3333, 0.5, 0.1663], ["Ga", 0.5, 0.8333, 0.1663], ["Ga", 0.5, 0.3333, 0.1663], ["Ga", 0.6667, 0.6667, 0.1663], ["Ga", 0.8333, 1.0, 0.1663], ["Ga", 0.6667, 0.1667, 0.1663], ["Ga", 0.8333, 0.5, 0.1663], ["Ga", 0.0, 0.8333, 0.1663], ["Ga", 1.0, 0.3333, 0.1663], ["N", 0.0, 0.5, 0.18], ["N", 0.1667, 0.8333, 0.18], ["N", 0.0, 0.0, 0.18], ["N", 0.1667, 0.3333, 0.18], ["N", 0.3333, 0.6667, 0.18], ["N", 0.3333, 0.1667, 0.18], ["N", 0.5, 0.5, 0.18], ["N", 0.6667, 0.8333, 0.18], ["N", 0.5, 0.0, 0.18], ["N", 0.6667, 0.3333, 0.18], ["N", 0.8333, 0.6667, 0.18], ["N", 0.8333, 0.1667, 0.18], ["Ga", 0.0, 0.5, 0.2217], ["Ga", 0.1667, 0.8333, 0.2217], ["Ga", 0.0, 0.0, 0.2217], ["Ga", 0.1667, 0.3333, 0.2217], ["Ga", 0.3333, 0.6667, 0.2217], ["Ga", 0.3333, 0.1667, 0.2217], ["Ga", 0.5, 0.5, 0.2217], ["Ga", 0.6667, 0.8333, 0.2217], ["Ga", 0.5, 0.0, 0.2217], ["Ga", 0.6667, 0.3333, 0.2217], ["Ga", 0.8333, 0.6667, 0.2217], ["Ga", 0.8333, 0.1667, 0.2217], ["N", 0.1667, 0.6667, 0.2354], ["N", 0.3333, 1.0, 0.2354], ["N", 0.1667, 0.1667, 0.2354], ["N", 0.3333, 0.5, 0.2354], ["N", 0.5, 0.8333, 0.2354], ["N", 0.5, 0.3333, 0.2354], ["N", 0.6667, 0.6667, 0.2354], ["N", 0.8333, 1.0, 0.2354], ["N", 0.6667, 0.1667, 0.2354], ["N", 0.8333, 0.5, 0.2354], ["N", 0.0, 0.8333, 0.2354], ["N", 1.0, 0.3333, 0.2354], ["H", 0.3333, 1.0, 0.2572], ["H", 0.1667, 0.1667, 0.2572], ["H", 0.3333, 0.5, 0.2572], ["H", 0.5, 0.8333, 0.2572], ["H", 0.6667, 0.6667, 0.2572], ["H", 0.6667, 0.1667, 0.2572], ["H", 0.8333, 0.5, 0.2572], ["H", 0.0, 0.8333, 0.2572], ["H", 1.0, 0.3333, 0.2572], ["O", 0.4358, 0.3863, 0.693], ["O", 0.4672, 0.1612, 0.9147], ["Ta", 0.9189, 0.7878, 0.823], ["Ta", 0.8427, 0.3179, 0.6578], ["O", 0.1656, 0.4664, 0.9062], ["Ta", 0.4198, 0.7494, 0.7812], ["O", 0.8595, 0.9045, 0.9016], ["N", 0.306, 0.4704, 0.8573], ["N", 0.8656, 0.444, 0.8588], ["O", 0.16, 0.3609, 0.9635], ["N", 0.9842, 0.7682, 0.8599], ["Ta", 0.5187, 0.8414, 0.6609], ["O", 0.2879, 0.7993, 0.7794], ["O", 0.1875, 0.3342, 0.6341], ["O", 0.7259, 0.8897, 0.746], ["O", 0.9887, 0.9841, 0.9599], ["N", 0.1964, 0.8432, 0.6385], ["N", 0.3358, 0.1672, 0.6426], ["O", 0.2003, 0.878, 0.9629], ["Ta", 0.8822, 0.8028, 0.736], ["O", 0.3212, 0.4317, 0.7397], ["N", 0.0539, 0.1986, 0.9135], ["O", 0.9794, 0.6286, 0.9131], ["O", 0.4556, 0.6811, 0.9077], ["O", 0.4039, 0.5811, 0.7963], ["Ca", 0.8532, 0.1513, 0.7342], ["O", 0.3769, 0.3513, 0.9086], ["Ta", 0.2594, 0.5363, 0.7178], ["Ta", 0.7651, 0.2467, 0.8788], ["Ta", 0.6658, 0.3147, 0.7595], ["O", 0.3458, 0.8505, 0.9148], ["O", 0.1923, 0.679, 0.8642], ["O", 0.817, 0.5891, 0.8149], ["Ca", 0.1231, 0.0901, 0.7813], ["Ta", 0.7745, 0.9262, 0.7905], ["O", 0.2315, 0.9661, 0.6923], ["O", 0.5862, 0.3215, 0.7226], ["O", 0.3753, 0.7003, 0.6366], ["Ta", 0.1343, 0.0497, 0.7079], ["Ta", 0.4423, 0.7807, 0.9387], ["O", 0.8556, 0.8059, 0.7772], ["O", 0.6131, 0.2384, 0.858], ["O", 0.1739, 0.9845, 0.9104], ["Ta", 0.6011, 0.769, 0.7167], ["O", 0.4818, 0.4699, 0.6395], ["Ta", 0.7072, 0.4065, 0.8328], ["Ca", 0.6612, 0.4903, 0.6736], ["O", 0.671, 0.34, 0.9608], ["N", 0.2772, 0.136, 0.738], ["Ta", 0.3447, 0.6427, 0.8726], ["O", 0.5033, 0.993, 0.6368], ["Ta", 0.836, 0.4984, 0.9391], ["Ta", 0.4173, 0.3262, 0.7334], ["Ta", 0.2249, 0.3215, 0.8858], ["O", 0.6903, 0.3384, 0.6429], ["Ta", 0.336, 0.994, 0.6564], ["Ta", 0.9872, 0.5625, 0.7227], ["Ta", 0.0377, 0.3433, 0.9349], ["O", 0.1582, 0.1943, 0.6865], ["Ta", 0.6876, 0.0502, 0.9434], ["N", 0.4978, 0.998, 0.9585], ["Ca", 0.3115, 0.8799, 0.7304], ["O", 0.4977, 0.4595, 0.9612], ["O", 0.9787, 0.4733, 0.9608], ["O", 0.8475, 0.2577, 0.6938], ["O", 0.8233, 0.1724, 0.636], ["N", 0.639, 0.8607, 0.9553], ["O", 0.8668, 0.3438, 0.914], ["O", 0.6759, 0.064, 0.9035], ["N", 0.9662, 0.9931, 0.638], ["O", 0.6927, 0.3037, 0.8009], ["O", 0.5905, 0.9036, 0.7929], ["Ca", 0.1742, 0.6353, 0.6599], ["O", 0.9957, 0.4673, 0.6376], ["O", 0.8032, 0.6878, 0.6418], ["O", 0.0749, 0.4472, 0.7348], ["O", 0.4225, 0.911, 0.6846], ["O", 0.893, 0.5213, 0.6886], ["O", 0.4455, 0.6798, 0.6891], ["O", 0.9398, 0.8783, 0.6944], ["O", 0.8315, 0.1604, 0.8576], ["O", 0.2208, 0.4537, 0.6833], ["O", 0.1826, 0.165, 0.8653], ["O", 0.6777, 0.4504, 0.9141], ["O", 0.6635, 0.8433, 0.6348], ["O", 0.5457, 0.4309, 0.8343], ["Ta", 0.4292, 0.424, 0.8039], ["Ta", 0.3143, 0.3254, 0.6582], ["N", 0.5136, 0.3785, 0.7717], ["O", 0.2628, 0.271, 0.806], ["O", 0.8459, 0.4561, 0.7511], ["O", 0.6612, 0.1527, 0.7517], ["N", 0.6905, 0.9014, 0.6869], ["Ta", 0.0063, 0.6226, 0.8741], ["Ca", 0.7135, 0.9193, 0.8693], ["Ca", 0.2054, 0.9845, 0.8591], ["O", 0.8431, 0.637, 0.962], ["O", 0.911, 0.1029, 0.7829], ["O", 0.9988, 0.0094, 0.7388], ["O", 0.1845, 0.6691, 0.708], ["N", 0.8572, 0.1818, 0.9601], ["N", 0.4294, 0.7264, 0.7411], ["Ta", 0.831, 0.8608, 0.6586], ["O", 0.3202, 0.657, 0.9641], ["O", 0.3622, 0.1688, 0.9606], ["O", 0.4861, 0.7764, 0.8518], ["Ta", 0.018, 0.0111, 0.921], ["Ta", 0.3298, 0.9962, 0.9354], ["Ta", 0.5037, 0.3354, 0.9341], ["N", 0.0089, 0.7395, 0.7362], ["N", 0.8058, 0.8738, 0.8275], ["O", 0.0984, 0.9275, 0.8125], ["O", 0.7001, 0.6649, 0.7175]]}, "structure_after_r2scan": {"lattice_angstrom": [[9.567, 5.524, 0.0], [-9.567, 5.524, 0.0], [0.0, 0.0, 46.854]], "sites_fractional": [["Ga", 0.0003, 0.4965, 0.5979], ["Ga", 0.1665, 0.8335, 0.5998], ["Ga", 0.9991, 0.0017, 0.5999], ["Ga", 0.1655, 0.3327, 0.5965], ["Ga", 0.3384, 0.6701, 0.5988], ["Ga", 0.3309, 0.1661, 0.6013], ["Ga", 0.4964, 0.4973, 0.6006], ["Ga", 0.6659, 0.834, 0.596], ["Ga", 0.5005, 0.0006, 0.597], ["Ga", 0.6667, 0.3326, 0.6013], ["Ga", 0.8305, 0.6701, 0.6019], ["Ga", 0.8327, 0.1641, 0.5967], ["N", 0.1675, 0.6655, 0.586], ["N", 0.3331, 0.002, 0.5853], ["N", 0.167, 0.1648, 0.585], ["N", 0.3351, 0.5024, 0.5852], ["N", 0.5002, 0.8353, 0.5837], ["N", 0.5007, 0.3321, 0.5869], ["N", 0.6635, 0.663, 0.5859], ["N", 0.8331, 0.9996, 0.5838], ["N", 0.6661, 0.1694, 0.5851], ["N", 0.8325, 0.5025, 0.5875], ["N", 0.9981, 0.8316, 0.5864], ["N", 0.9991, 0.3317, 0.5838], ["Ga", 0.1671, 0.6669, 0.5438], ["Ga", 0.3329, 0.0008, 0.5437], ["Ga", 0.1669, 0.1655, 0.5436], ["Ga", 0.3344, 0.5009, 0.5435], ["Ga", 0.4998, 0.8336, 0.5426], ["Ga", 0.4999, 0.3327, 0.5445], ["Ga", 0.6662, 0.6651, 0.5439], ["Ga", 0.8341, 0.0003, 0.5428], ["Ga", 0.6664, 0.1676, 0.5434], ["Ga", 0.8326, 0.5007, 0.5445], ["Ga", 0.9993, 0.8328, 0.5444], ["Ga", 0.0001, 0.3332, 0.5427], ["N", 0.0, 0.5, 0.5297], ["N", 0.1667, 0.8333, 0.5297], ["N", 0.0, 0.0, 0.5297], ["N", 0.1667, 0.3333, 0.5297], ["N", 0.3333, 0.6667, 0.5297], ["N", 0.3333, 0.1667, 0.5297], ["N", 0.5, 0.5, 0.5297], ["N", 0.6667, 0.8333, 0.5297], ["N", 0.5, 0.0, 0.5297], ["N", 0.6667, 0.3333, 0.5297], ["N", 0.8333, 0.6667, 0.5297], ["N", 0.8333, 0.1667, 0.5297], ["Ga", 0.0, 0.5, 0.488], ["Ga", 0.1667, 0.8333, 0.488], ["Ga", 0.0, 0.0, 0.488], ["Ga", 0.1667, 0.3333, 0.488], ["Ga", 0.3333, 0.6667, 0.488], ["Ga", 0.3333, 0.1667, 0.488], ["Ga", 0.5, 0.5, 0.488], ["Ga", 0.6667, 0.8333, 0.488], ["Ga", 0.5, 0.0, 0.488], ["Ga", 0.6667, 0.3333, 0.488], ["Ga", 0.8333, 0.6667, 0.488], ["Ga", 0.8333, 0.1667, 0.488], ["N", 0.1667, 0.6667, 0.4743], ["N", 0.3333, 1.0, 0.4743], ["N", 0.1667, 0.1667, 0.4743], ["N", 0.3333, 0.5, 0.4743], ["N", 0.5, 0.8333, 0.4743], ["N", 0.5, 0.3333, 0.4743], ["N", 0.6667, 0.6667, 0.4743], ["N", 0.8333, 1.0, 0.4743], ["N", 0.6667, 0.1667, 0.4743], ["N", 0.8333, 0.5, 0.4743], ["N", 0.0, 0.8333, 0.4743], ["N", 1.0, 0.3333, 0.4743], ["Ga", 0.1667, 0.6667, 0.4325], ["Ga", 0.3333, 1.0, 0.4325], ["Ga", 0.1667, 0.1667, 0.4325], ["Ga", 0.3333, 0.5, 0.4325], ["Ga", 0.5, 0.8333, 0.4325], ["Ga", 0.5, 0.3333, 0.4325], ["Ga", 0.6667, 0.6667, 0.4325], ["Ga", 0.8333, 1.0, 0.4325], ["Ga", 0.6667, 0.1667, 0.4325], ["Ga", 0.8333, 0.5, 0.4325], ["Ga", 0.0, 0.8333, 0.4325], ["Ga", 1.0, 0.3333, 0.4325], ["N", 0.0, 0.5, 0.4189], ["N", 0.1667, 0.8333, 0.4189], ["N", 0.0, 0.0, 0.4189], ["N", 0.1667, 0.3333, 0.4189], ["N", 0.3333, 0.6667, 0.4189], ["N", 0.3333, 0.1667, 0.4189], ["N", 0.5, 0.5, 0.4189], ["N", 0.6667, 0.8333, 0.4189], ["N", 0.5, 0.0, 0.4189], ["N", 0.6667, 0.3333, 0.4189], ["N", 0.8333, 0.6667, 0.4189], ["N", 0.8333, 0.1667, 0.4189], ["Ga", 0.0, 0.5, 0.3771], ["Ga", 0.1667, 0.8333, 0.3771], ["Ga", 0.0, 0.0, 0.3771], ["Ga", 0.1667, 0.3333, 0.3771], ["Ga", 0.3333, 0.6667, 0.3771], ["Ga", 0.3333, 0.1667, 0.3771], ["Ga", 0.5, 0.5, 0.3771], ["Ga", 0.6667, 0.8333, 0.3771], ["Ga", 0.5, 0.0, 0.3771], ["Ga", 0.6667, 0.3333, 0.3771], ["Ga", 0.8333, 0.6667, 0.3771], ["Ga", 0.8333, 0.1667, 0.3771], ["N", 0.1667, 0.6667, 0.3634], ["N", 0.3333, 1.0, 0.3634], ["N", 0.1667, 0.1667, 0.3634], ["N", 0.3333, 0.5, 0.3634], ["N", 0.5, 0.8333, 0.3634], ["N", 0.5, 0.3333, 0.3634], ["N", 0.6667, 0.6667, 0.3634], ["N", 0.8333, 1.0, 0.3634], ["N", 0.6667, 0.1667, 0.3634], ["N", 0.8333, 0.5, 0.3634], ["N", 0.0, 0.8333, 0.3634], ["N", 1.0, 0.3333, 0.3634], ["H", 0.3333, 1.0, 0.3417], ["H", 0.1667, 0.1667, 0.3417], ["H", 0.3333, 0.5, 0.3417], ["H", 0.5, 0.8333, 0.3417], ["H", 0.6667, 0.6667, 0.3417], ["H", 0.6667, 0.1667, 0.3417], ["H", 0.8333, 0.5, 0.3417], ["H", 0.0, 0.8333, 0.3417], ["H", 1.0, 0.3333, 0.3417], ["Ga", 0.9991, 0.4987, 0.0005], ["Ga", 0.1697, 0.8379, 0.0001], ["Ga", 0.9996, 0.9989, 0.998], ["Ga", 0.1684, 0.3369, 0.0018], ["Ga", 0.3327, 0.6646, 0.0022], ["Ga", 0.3368, 0.1677, 0.9999], ["Ga", 0.5007, 0.4973, 0.9993], ["Ga", 0.6661, 0.8377, 0.996], ["Ga", 0.4984, 0.9998, 0.9992], ["Ga", 0.6673, 0.3328, 0.0004], ["Ga", 0.8346, 0.667, 0.0003], ["Ga", 0.8398, 0.1716, 0.0007], ["N", 0.1655, 0.6674, 0.0132], ["N", 0.3363, 0.0026, 0.0145], ["N", 0.1672, 0.1664, 0.0123], ["N", 0.3376, 0.5007, 0.0144], ["N", 0.5011, 0.8339, 0.0133], ["N", 0.5018, 0.3332, 0.0143], ["N", 0.6669, 0.6706, 0.0114], ["N", 0.8335, 0.9986, 0.0125], ["N", 0.6675, 0.166, 0.0134], ["N", 0.8335, 0.4998, 0.0142], ["N", 0.0009, 0.8345, 0.0132], ["N", 0.0021, 0.3365, 0.0154], ["Ga", 0.166, 0.6668, 0.0553], ["Ga", 0.3345, 0.0007, 0.0555], ["Ga", 0.1666, 0.1659, 0.0548], ["Ga", 0.3344, 0.5, 0.0557], ["Ga", 0.5013, 0.8344, 0.055], ["Ga", 0.5003, 0.3332, 0.0554], ["Ga", 0.6664, 0.6679, 0.0542], ["Ga", 0.8329, 0.999, 0.0545], ["Ga", 0.6664, 0.1665, 0.0551], ["Ga", 0.8331, 0.4997, 0.0555], ["Ga", 0.0002, 0.8338, 0.055], ["Ga", 0.9998, 0.3337, 0.0561], ["N", 0.0, 0.5, 0.0691], ["N", 0.1667, 0.8333, 0.0691], ["N", 0.0, 0.0, 0.0691], ["N", 0.1667, 0.3333, 0.0691], ["N", 0.3333, 0.6667, 0.0691], ["N", 0.3333, 0.1667, 0.0691], ["N", 0.5, 0.5, 0.0691], ["N", 0.6667, 0.8333, 0.0691], ["N", 0.5, 0.0, 0.0691], ["N", 0.6667, 0.3333, 0.0691], ["N", 0.8333, 0.6667, 0.0691], ["N", 0.8333, 0.1667, 0.0691], ["Ga", 0.0, 0.5, 0.1109], ["Ga", 0.1667, 0.8333, 0.1109], ["Ga", 0.0, 0.0, 0.1109], ["Ga", 0.1667, 0.3333, 0.1109], ["Ga", 0.3333, 0.6667, 0.1109], ["Ga", 0.3333, 0.1667, 0.1109], ["Ga", 0.5, 0.5, 0.1109], ["Ga", 0.6667, 0.8333, 0.1109], ["Ga", 0.5, 0.0, 0.1109], ["Ga", 0.6667, 0.3333, 0.1109], ["Ga", 0.8333, 0.6667, 0.1109], ["Ga", 0.8333, 0.1667, 0.1109], ["N", 0.1667, 0.6667, 0.1245], ["N", 0.3333, 1.0, 0.1245], ["N", 0.1667, 0.1667, 0.1245], ["N", 0.3333, 0.5, 0.1245], ["N", 0.5, 0.8333, 0.1245], ["N", 0.5, 0.3333, 0.1245], ["N", 0.6667, 0.6667, 0.1245], ["N", 0.8333, 1.0, 0.1245], ["N", 0.6667, 0.1667, 0.1245], ["N", 0.8333, 0.5, 0.1245], ["N", 0.0, 0.8333, 0.1245], ["N", 1.0, 0.3333, 0.1245], ["Ga", 0.1667, 0.6667, 0.1663], ["Ga", 0.3333, 1.0, 0.1663], ["Ga", 0.1667, 0.1667, 0.1663], ["Ga", 0.3333, 0.5, 0.1663], ["Ga", 0.5, 0.8333, 0.1663], ["Ga", 0.5, 0.3333, 0.1663], ["Ga", 0.6667, 0.6667, 0.1663], ["Ga", 0.8333, 1.0, 0.1663], ["Ga", 0.6667, 0.1667, 0.1663], ["Ga", 0.8333, 0.5, 0.1663], ["Ga", 0.0, 0.8333, 0.1663], ["Ga", 1.0, 0.3333, 0.1663], ["N", 0.0, 0.5, 0.18], ["N", 0.1667, 0.8333, 0.18], ["N", 0.0, 0.0, 0.18], ["N", 0.1667, 0.3333, 0.18], ["N", 0.3333, 0.6667, 0.18], ["N", 0.3333, 0.1667, 0.18], ["N", 0.5, 0.5, 0.18], ["N", 0.6667, 0.8333, 0.18], ["N", 0.5, 0.0, 0.18], ["N", 0.6667, 0.3333, 0.18], ["N", 0.8333, 0.6667, 0.18], ["N", 0.8333, 0.1667, 0.18], ["Ga", 0.0, 0.5, 0.2217], ["Ga", 0.1667, 0.8333, 0.2217], ["Ga", 0.0, 0.0, 0.2217], ["Ga", 0.1667, 0.3333, 0.2217], ["Ga", 0.3333, 0.6667, 0.2217], ["Ga", 0.3333, 0.1667, 0.2217], ["Ga", 0.5, 0.5, 0.2217], ["Ga", 0.6667, 0.8333, 0.2217], ["Ga", 0.5, 0.0, 0.2217], ["Ga", 0.6667, 0.3333, 0.2217], ["Ga", 0.8333, 0.6667, 0.2217], ["Ga", 0.8333, 0.1667, 0.2217], ["N", 0.1667, 0.6667, 0.2354], ["N", 0.3333, 1.0, 0.2354], ["N", 0.1667, 0.1667, 0.2354], ["N", 0.3333, 0.5, 0.2354], ["N", 0.5, 0.8333, 0.2354], ["N", 0.5, 0.3333, 0.2354], ["N", 0.6667, 0.6667, 0.2354], ["N", 0.8333, 1.0, 0.2354], ["N", 0.6667, 0.1667, 0.2354], ["N", 0.8333, 0.5, 0.2354], ["N", 0.0, 0.8333, 0.2354], ["N", 1.0, 0.3333, 0.2354], ["H", 0.3333, 1.0, 0.2572], ["H", 0.1667, 0.1667, 0.2572], ["H", 0.3333, 0.5, 0.2572], ["H", 0.5, 0.8333, 0.2572], ["H", 0.6667, 0.6667, 0.2572], ["H", 0.6667, 0.1667, 0.2572], ["H", 0.8333, 0.5, 0.2572], ["H", 0.0, 0.8333, 0.2572], ["H", 1.0, 0.3333, 0.2572], ["O", 0.4315, 0.3822, 0.6935], ["O", 0.4766, 0.1657, 0.9151], ["Ta", 0.9216, 0.7897, 0.8206], ["Ta", 0.8452, 0.3213, 0.6581], ["O", 0.1653, 0.4637, 0.9051], ["Ta", 0.4239, 0.7418, 0.7894], ["O", 0.8606, 0.9052, 0.901], ["N", 0.3149, 0.4595, 0.8567], ["N", 0.8685, 0.4524, 0.8591], ["O", 0.1561, 0.3684, 0.9641], ["N", 0.0001, 0.7831, 0.8566], ["Ta", 0.5147, 0.8444, 0.662], ["O", 0.2927, 0.7892, 0.787], ["O", 0.1806, 0.3328, 0.6351], ["O", 0.7355, 0.9242, 0.7448], ["O", 0.995, 0.986, 0.9586], ["N", 0.1953, 0.8438, 0.6395], ["N", 0.3304, 0.1653, 0.6435], ["O", 0.2033, 0.8789, 0.9623], ["Ta", 0.8715, 0.7844, 0.737], ["O", 0.3263, 0.4417, 0.7417], ["N", 0.0433, 0.1998, 0.916], ["O", 0.9777, 0.6339, 0.9115], ["O", 0.4685, 0.7066, 0.9014], ["O", 0.3858, 0.5519, 0.7975], ["Ca", 0.8615, 0.1803, 0.7367], ["O", 0.3648, 0.3388, 0.9092], ["Ta", 0.2653, 0.548, 0.7199], ["Ta", 0.7616, 0.2466, 0.8787], ["Ta", 0.6396, 0.296, 0.7615], ["O", 0.3482, 0.8552, 0.9144], ["O", 0.1904, 0.6644, 0.8625], ["O", 0.8284, 0.5917, 0.812], ["Ca", 0.1358, 0.1178, 0.7816], ["Ta", 0.7819, 0.938, 0.79], ["O", 0.2298, 0.9606, 0.6947], ["O", 0.6052, 0.3658, 0.7255], ["O", 0.3692, 0.6997, 0.6382], ["Ta", 0.1339, 0.0455, 0.7093], ["Ta", 0.4503, 0.7861, 0.9371], ["O", 0.8206, 0.7895, 0.7765], ["O", 0.6182, 0.2427, 0.8556], ["O", 0.1812, 0.9922, 0.9096], ["Ta", 0.6014, 0.7872, 0.7198], ["O", 0.4728, 0.4641, 0.6401], ["Ta", 0.7206, 0.414, 0.8315], ["Ca", 0.6547, 0.4831, 0.6748], ["O", 0.672, 0.345, 0.9604], ["N", 0.2797, 0.1519, 0.7377], ["Ta", 0.349, 0.6382, 0.8682], ["O", 0.4979, 0.9927, 0.6373], ["Ta", 0.8338, 0.5047, 0.9384], ["Ta", 0.42, 0.3408, 0.735], ["Ta", 0.2146, 0.322, 0.888], ["O", 0.6904, 0.3381, 0.6428], ["Ta", 0.3325, 0.9952, 0.658], ["Ta", 0.971, 0.5282, 0.7239], ["Ta", 0.0327, 0.348, 0.9359], ["O", 0.1466, 0.186, 0.6872], ["Ta", 0.6904, 0.0555, 0.9424], ["N", 0.5004, 0.9956, 0.9577], ["Ca", 0.3496, 0.9011, 0.7362], ["O", 0.4946, 0.4602, 0.961], ["O", 0.9759, 0.4786, 0.9605], ["O", 0.8513, 0.2508, 0.693], ["O", 0.8245, 0.1767, 0.6355], ["N", 0.645, 0.8661, 0.9539], ["O", 0.8624, 0.3464, 0.9138], ["O", 0.6756, 0.0649, 0.902], ["N", 0.9619, 0.9881, 0.6388], ["O", 0.7115, 0.3065, 0.7999], ["O", 0.5995, 0.91, 0.7941], ["Ca", 0.166, 0.6381, 0.6629], ["O", 0.9993, 0.4701, 0.6375], ["O", 0.7989, 0.6836, 0.6423], ["O", 0.079, 0.4355, 0.7362], ["O", 0.4302, 0.9263, 0.6863], ["O", 0.8958, 0.5067, 0.6874], ["O", 0.4346, 0.6986, 0.6933], ["O", 0.9337, 0.8717, 0.6963], ["O", 0.8359, 0.1685, 0.8572], ["O", 0.232, 0.4599, 0.6856], ["O", 0.1406, 0.1529, 0.8694], ["O", 0.6743, 0.4569, 0.9138], ["O", 0.6577, 0.8365, 0.6354], ["O", 0.5711, 0.4552, 0.8368], ["Ta", 0.4241, 0.4114, 0.8113], ["Ta", 0.3052, 0.3236, 0.6598], ["N", 0.5027, 0.368, 0.7761], ["O", 0.2847, 0.2335, 0.8171], ["O", 0.8276, 0.3719, 0.747], ["O", 0.5563, 0.1128, 0.7528], ["N", 0.6856, 0.899, 0.6862], ["Ta", 0.0125, 0.633, 0.8729], ["Ca", 0.7249, 0.9266, 0.8691], ["Ca", 0.2101, 0.0218, 0.8513], ["O", 0.8414, 0.6414, 0.9615], ["O", 0.9231, 0.1159, 0.7817], ["O", 0.0147, 0.9792, 0.7432], ["O", 0.1729, 0.6648, 0.7126], ["N", 0.8544, 0.187, 0.9605], ["N", 0.4343, 0.7314, 0.7471], ["Ta", 0.8262, 0.8557, 0.6595], ["O", 0.3325, 0.6597, 0.9624], ["O", 0.3647, 0.1697, 0.9605], ["O", 0.4672, 0.7555, 0.8409], ["Ta", 0.0213, 0.0148, 0.9196], ["Ta", 0.3289, 0.9977, 0.9345], ["Ta", 0.503, 0.3362, 0.9344], ["N", 0.9527, 0.6756, 0.7406], ["N", 0.8155, 0.8835, 0.8267], ["O", 0.0909, 0.9296, 0.8063], ["O", 0.6817, 0.6689, 0.7196]]}, "definitions": "The barrier for holes is the channel's valence edge less the insulator's, and that for electrons is the insulator's conduction edge less the channel's. By our own rule, the glass's valence edge passes over one filled level for every 20 anions, which in oxides usually puts it 0.2 to 0.7 eV under the highest, and with nitrogen can put it further. Its conduction edge passes over up to as many empty levels that are spread over fewer than ten atoms.", "run_times": ["r²SCAN and HSE06 on the channel's crystal (4 atoms): 11 s on 16 vCPUs (Intel Xeon).", "melt, quench and vibrations of the glass with PET-MAD, 6 runs (105 atoms): 1,223 to 2,577 s each on 4 vCPUs (AMD EPYC, Intel Xeon).", "r²SCAN relaxation of the glass in the DFT code, 6 runs (105 atoms): 438 to 1,226 s each on 16 vCPUs (Intel Xeon).", "levels of the glass in the DFT code, once with HSE06 and twice with dielectric-dependent PBE0, 6 runs (105 atoms): 366 to 1,167 s each on 16 vCPUs (Intel Xeon).", "melt and quench of the insulator on the channel with PET-MAD, 10 runs (281 atoms): 784 to 1,726 s each on 16 vCPUs (AMD EPYC, Intel Xeon).", "r²SCAN relaxation of the stack in the DFT code, 10 runs (371 atoms): 532 to 1,180 s each on 16 vCPUs (Intel Xeon)."]}